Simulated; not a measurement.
{"material": "amorphous SiO₂/largely crystalline HfO₂ with an oxide layer of 75% Ga and 25% Pr", "family": "dipole layers between amorphous silica and largely crystalline hafnia", "design": {"dopant": "Ga", "codopant": "Pr", "share": 25}, "added_cations_1e14_per_cm2": {"Ga": 5.44, "Pr": 1.81}, "method": "Learned potentials made this structure. NEP89 quenched the two films, and PET-MAD relaxed them, and then, with every mass set to 25 u, melted the middle of the stack at 5000 K, held it at 3200 K for 4.5 ps, cooled it to 1400 K in 9 ps and then to 100 K, and relaxed it. r²SCAN in our DFT code at 500 eV (PAW, Γ point, dipole correction) then relaxed it for up to 12 steps, towards 0.12 eV/Å. Atoms tagged 0 stayed where the potentials put them, and those tagged 2 moved as one body. The undoped stacks' and crystalline oxides' values were calculated beforehand in our DFT code, with the same PAW files. A threshold shift is the vacuum step of a blank, which is the same stack with a layer of HfO₂, less this stack's. The learned potential is poor for open 4f shells, so it melted La in place of Pr, and only the DFT relaxation tells the two apart. There Pr is trivalent, with its 4f electrons held in the core, so their levels are left out of the gap.", "check_against_measurements": "This method missed its check: for six elements, differences between mean shifts were 0.32 V off, where 0.25 was allowed and predicting no change gives 0.44. That supports a large change's direction, and not its size. The other quantities are unchecked. No measured shift was compared for Ga. No measured shift was compared for Pr.", "limits": "There is no silicon channel, gate metal or fixed charge, and the layer was put at the interface by hand. The potentials have no explicit long-range electrostatics. PET-MAD's energies favour large dipoles more than r²SCAN's do, so it probably exaggerates differences between layers. The slab's free faces can set its gap. The melt's height is fixed by an assumed volume for each oxide, which the added thickness mostly repeats.", "note": "This is one small glass. Its step scatters from glass to glass by 0.6 to 1.2 V, depending on the layer, so only the mean of many is a prediction. A state's shares are as our DFT code divides it among the atoms, and another division would give other shares.", "caution": "Some of these results are doubtful; see the notes after them.", "zero_of_the_shifts": "The blank only adds HfO₂ to HfO₂, which should shift nothing, yet its vacuum step lies 0.26 ± 0.05 V from that of the stack with no layer, for an unknown cause. So the zero of these shifts is unsure by about that much, and those from the blank were mostly more negative than the measured ones. This layer's mean shift is negative from the blank and positive from the stack with no layer, so the calculation doesn't show which way it moves a threshold.", "threshold_shift_of_all_cells_V": {"mean": -0.034, "standard_error": 0.068, "cells": 127, "mean_from_the_stack_with_no_layer": 0.227}, "r2SCAN": {"vacuum_step_hafnia_less_silica_eV": -1.841, "slab_gap_eV": 4.235, "highest_filled_state_shares": {"Si": 0.01, "O": 0.95, "Hf": 0.01, "Ga": 0.02, "Pr": 0.0}, "lowest_empty_state_shares": {"Si": 0.0, "O": 0.39, "Hf": 0.6, "Ga": 0.0, "Pr": 0.0}, "threshold_shift_V": 0.008, "largest_force_left_eV_per_angstrom": 0.052, "dopants": {"Ga": {"effective_coordination_number": 4.11, "oxygen_bond_angstrom": 1.865, "share_of_its_oxygens_on_Si": 0.63, "share_of_its_oxygens_on_Hf": 0.42}, "Pr": {"effective_coordination_number": 4.66, "oxygen_bond_angstrom": 2.395, "share_of_its_oxygens_on_Si": 0.33, "share_of_its_oxygens_on_Hf": 0.83}}, "Si_O_Si_bridges": 39, "oxygens_on_one_Si": 18, "O_O_bonds": 0}, "structure_from_the_learned_potentials": {"cell_angstrom": [10.5, 10.5, 29.0], "elements": "Si O O O O Si O Si O O O O O O O O Si O O O O Si Si O Si Si Si Si O O O O O O O O O Si O O O Si Si O O O Si O Si Si Si Si O O Si O O O O O O O Si Si O O Si Si O Si O O Hf O O O Hf O O Hf O Hf Hf Hf O O O Hf Hf Hf O O O O O O O O O O O Hf O Hf Hf O O O Hf Hf O Hf O Hf O O O O O Hf Hf O O O O O Hf O O O O Hf Hf O Hf O O O O O O O Hf Hf O O Ga Pr O O Pr O O Ga O O O O Ga O Ga Ga O Ga", "tags": "11111001100110100000000001110111011111111100100110011011011010110000000121211111112121121212121212212222112111111121222221222111221221112222122211111111111111111111", "positions_angstrom": [[1.687, 9.314, 11.437], [6.688, 4.564, 11.86], [8.252, 9.601, 12.842], [2.729, 5.311, 12.248], [4.272, 0.243, 10.536], [8.188, 0.898, 6.943], [1.486, 5.811, 5.294], [4.863, 1.285, 11.682], [2.188, 7.787, 11.178], [5.612, 6.841, 7.29], [10.018, 4.666, 8.553], [8.665, 3.101, 10.926], [8.999, 7.51, 14.08], [2.063, 1.444, 7.914], [8.878, 9.302, 10.317], [3.98, 1.221, 5.965], [5.26, 0.381, 6.536], [0.76, 6.857, 7.609], [5.217, 0.581, 8.136], [10.128, 4.132, 6.047], [8.543, 2.496, 7.269], [6.962, 6.324, 8.089], [1.515, 7.2, 6.203], [6.756, 0.891, 6.13], [4.861, 9.972, 9.244], [1.63, 6.254, 11.401], [10.063, 2.286, 10.901], [2.562, 9.283, 14.191], [9.312, 0.175, 5.968], [4.107, 3.066, 15.427], [7.564, 7.082, 11.838], [0.285, 6.149, 12.249], [3.102, 7.544, 6.416], [0.202, 9.117, 12.088], [6.275, 1.984, 11.178], [2.51, 9.961, 12.689], [6.26, 9.356, 9.836], [8.107, 3.487, 14.669], [1.565, 10.286, 10.128], [10.335, 1.635, 9.421], [6.565, 5.771, 9.579], [7.297, 3.07, 11.809], [1.259, 4.335, 6.007], [4.125, 8.691, 8.551], [1.528, 5.667, 9.901], [7.865, 5.227, 7.223], [2.407, 1.551, 6.283], [6.442, 8.286, 14.022], [7.798, 8.015, 13.135], [0.943, 5.465, 8.43], [9.067, 4.085, 7.302], [7.721, 9.162, 9.203], [5.948, 8.778, 16.446], [0.387, 9.993, 7.833], [9.373, 9.914, 11.687], [8.951, 2.516, 15.679], [1.448, 0.438, 5.587], [9.723, 0.983, 11.89], [1.71, 2.503, 16.53], [7.754, 7.709, 8.522], [0.837, 3.104, 11.345], [8.077, 10.421, 8.288], [6.431, 6.028, 11.199], [2.491, 3.352, 15.363], [0.643, 8.482, 5.65], [5.111, 9.277, 6.211], [0.287, 9.986, 6.21], [4.492, 8.036, 7.095], [2.027, 2.975, 5.55], [0.948, 0.635, 8.834], [1.867, 4.512, 7.51], [5.022, 6.647, 11.631], [8.449, 9.652, 22.168], [8.922, 6.052, 19.924], [4.568, 9.645, 23.654], [6.256, 1.202, 18.354], [9.797, 0.864, 19.583], [6.827, 3.686, 15.735], [8.548, 9.758, 20.057], [1.778, 6.043, 17.192], [7.956, 7.917, 18.407], [4.381, 7.815, 19.498], [0.614, 0.89, 23.265], [5.644, 10.113, 14.753], [7.334, 0.903, 21.885], [0.205, 7.41, 17.862], [7.883, 6.501, 16.282], [5.866, 0.898, 23.278], [7.333, 5.861, 18.176], [3.206, 6.136, 22.174], [3.385, 9.566, 20.055], [1.759, 9.638, 23.692], [5.881, 6.368, 19.56], [4.568, 6.139, 23.656], [3.381, 6.129, 20.123], [1.761, 6.135, 23.693], [3.812, 2.466, 11.888], [7.014, 6.151, 23.706], [1.763, 2.636, 23.692], [3.233, 0.967, 18.162], [4.618, 4.395, 21.69], [0.616, 7.888, 23.269], [4.614, 0.893, 21.693], [0.615, 4.388, 23.268], [2.308, 2.836, 18.394], [5.557, 5.889, 16.987], [4.571, 2.647, 23.647], [3.065, 7.57, 17.831], [7.528, 2.574, 17.437], [9.637, 8.069, 19.472], [8.914, 4.724, 14.131], [4.664, 0.663, 19.515], [3.466, 4.443, 18.027], [9.881, 4.193, 19.547], [9.861, 0.902, 21.681], [3.757, 2.68, 20.004], [9.866, 7.896, 21.685], [4.618, 7.887, 21.696], [9.818, 9.651, 23.639], [5.865, 4.398, 23.28], [8.452, 6.151, 22.174], [5.287, 0.465, 13.028], [7.336, 7.899, 21.888], [7.014, 2.649, 23.7], [7.011, 9.649, 23.697], [0.446, 9.761, 19.125], [4.718, 4.6, 19.566], [6.342, 3.925, 18.573], [2.088, 0.888, 21.877], [9.82, 6.146, 23.647], [8.643, 2.62, 20.051], [8.45, 2.652, 22.169], [3.204, 9.639, 22.175], [3.699, 9.962, 15.184], [7.219, 9.81, 17.675], [1.0, 4.728, 18.474], [9.863, 4.4, 21.684], [2.092, 7.886, 21.884], [7.336, 4.404, 21.89], [2.088, 4.387, 21.879], [5.69, 9.373, 19.071], [9.822, 2.648, 23.641], [5.867, 7.895, 23.283], [3.204, 2.639, 22.17], [8.993, 9.276, 16.401], [1.764, 2.969, 13.992], [5.097, 4.532, 15.775], [9.514, 0.409, 14.982], [5.196, 5.887, 14.472], [0.673, 2.401, 19.485], [2.01, 9.62, 17.391], [2.994, 7.726, 14.0], [8.804, 0.97, 17.839], [4.03, 6.464, 13.139], [6.986, 0.591, 15.865], [7.616, 2.614, 13.368], [2.429, 4.968, 15.657], [8.715, 4.266, 17.919], [6.183, 7.097, 15.635], [0.365, 6.474, 15.586], [9.446, 7.508, 16.204], [10.146, 6.017, 13.914], [1.196, 9.592, 15.067], [2.335, 3.359, 12.324]]}, "structure_after_r2SCAN": {"cell_angstrom": [10.5, 10.5, 29.0], "elements": "Si O O O O Si O Si O O O O O O O O Si O O O O Si Si O Si Si Si Si O O O O O O O O O Si O O O Si Si O O O Si O Si Si Si Si O O Si O O O O O O O Si Si O O Si Si O Si O O Hf O O O Hf O O Hf O Hf Hf Hf O O O Hf Hf Hf O O O O O O O O O O O Hf O Hf Hf O O O Hf Hf O Hf O Hf O O O O O Hf Hf O O O O O Hf O O O O Hf Hf O Hf O O O O O O O Hf Hf O O Ga Pr O O Pr O O Ga O O O O Ga O Ga Ga O Ga", "tags": "11111001100110100000000001110111011111111100100110011011011010110000000121211111112121121212121212212222112111111121222221222111221221112222122211111111111111111111", "positions_angstrom": [[1.629, 9.326, 11.44], [6.568, 4.515, 11.783], [8.202, 9.561, 12.816], [2.588, 5.29, 12.226], [4.184, 0.193, 10.508], [8.188, 0.898, 6.943], [1.486, 5.811, 5.294], [4.764, 1.282, 11.604], [2.095, 7.795, 11.159], [5.612, 6.841, 7.29], [10.018, 4.666, 8.553], [8.529, 3.079, 10.748], [8.881, 7.39, 13.967], [2.063, 1.444, 7.914], [8.875, 9.25, 10.307], [3.98, 1.221, 5.965], [5.26, 0.381, 6.536], [0.76, 6.857, 7.609], [5.217, 0.581, 8.136], [10.128, 4.132, 6.047], [8.543, 2.496, 7.269], [6.962, 6.324, 8.089], [1.515, 7.2, 6.203], [6.756, 0.891, 6.13], [4.861, 9.972, 9.244], [1.544, 6.259, 11.352], [9.946, 2.3, 10.796], [2.474, 9.21, 14.16], [9.312, 0.175, 5.968], [4.002, 2.872, 15.222], [7.476, 7.045, 11.73], [0.141, 6.168, 12.09], [3.102, 7.544, 6.416], [0.153, 9.181, 12.131], [6.149, 1.948, 11.01], [2.468, 9.94, 12.689], [6.262, 9.374, 9.848], [8.008, 3.32, 14.473], [1.519, 10.309, 10.146], [10.292, 1.623, 9.349], [6.528, 5.727, 9.531], [7.173, 3.022, 11.65], [1.259, 4.335, 6.007], [4.125, 8.691, 8.551], [1.571, 5.659, 9.868], [7.865, 5.227, 7.223], [2.407, 1.551, 6.283], [6.324, 8.214, 13.869], [7.702, 7.965, 13.03], [0.943, 5.465, 8.43], [9.067, 4.085, 7.302], [7.714, 9.161, 9.195], [5.826, 8.603, 16.279], [0.387, 9.993, 7.833], [9.319, 9.927, 11.66], [8.817, 2.32, 15.47], [1.448, 0.438, 5.587], [9.61, 1.006, 11.801], [1.59, 2.259, 16.29], [7.754, 7.709, 8.522], [0.686, 3.174, 11.232], [8.077, 10.421, 8.288], [6.336, 5.984, 11.129], [2.383, 3.128, 15.151], [0.643, 8.482, 5.65], [5.111, 9.277, 6.211], [0.287, 9.986, 6.21], [4.492, 8.036, 7.095], [2.027, 2.975, 5.55], [0.948, 0.635, 8.834], [1.867, 4.512, 7.51], [4.919, 6.612, 11.518], [8.221, 9.314, 21.928], [8.717, 5.721, 19.709], [4.34, 9.307, 23.414], [6.105, 0.88, 18.236], [9.598, 0.565, 19.354], [6.708, 3.529, 15.507], [8.297, 9.467, 19.78], [1.618, 5.735, 17.009], [7.734, 7.577, 18.236], [4.217, 7.474, 19.282], [0.386, 0.553, 23.025], [5.514, 10.024, 14.635], [7.106, 0.565, 21.644], [0.043, 7.101, 17.707], [7.716, 6.255, 16.072], [5.638, 0.56, 23.038], [7.135, 5.54, 17.94], [2.978, 5.798, 21.934], [3.16, 9.223, 19.803], [1.531, 9.3, 23.452], [5.693, 6.008, 19.373], [4.34, 5.802, 23.415], [3.164, 5.803, 19.89], [1.532, 5.798, 23.452], [3.723, 2.479, 11.751], [6.785, 5.814, 23.466], [1.535, 2.299, 23.451], [3.039, 0.663, 17.95], [4.39, 4.058, 21.45], [0.388, 7.551, 23.029], [4.386, 0.555, 21.453], [0.387, 4.051, 23.028], [2.104, 2.534, 18.167], [5.372, 5.687, 16.789], [4.343, 2.31, 23.407], [2.916, 7.252, 17.626], [7.293, 2.255, 17.163], [9.421, 7.744, 19.26], [8.838, 4.541, 13.924], [4.456, 0.339, 19.298], [3.237, 4.161, 17.813], [9.664, 3.87, 19.304], [9.633, 0.565, 21.441], [3.546, 2.362, 19.773], [9.638, 7.559, 21.445], [4.39, 7.55, 21.456], [9.59, 9.314, 23.399], [5.637, 4.06, 23.04], [8.223, 5.814, 21.934], [5.187, 0.477, 12.959], [7.108, 7.562, 21.648], [6.786, 2.312, 23.46], [6.783, 9.312, 23.457], [0.228, 9.444, 18.97], [4.511, 4.273, 19.33], [6.088, 3.602, 18.271], [1.859, 0.55, 21.637], [9.592, 5.809, 23.407], [8.431, 2.298, 19.834], [8.221, 2.315, 21.929], [2.976, 9.301, 21.935], [3.6, 9.88, 15.148], [7.076, 9.529, 17.581], [0.782, 4.397, 18.237], [9.635, 4.062, 21.444], [1.864, 7.549, 21.644], [7.108, 4.067, 21.649], [1.86, 4.05, 21.638], [5.489, 9.051, 18.899], [9.594, 2.31, 23.401], [5.639, 7.558, 23.042], [2.976, 2.302, 21.93], [8.821, 9.01, 16.327], [1.662, 2.76, 13.779], [4.974, 4.355, 15.523], [9.428, 0.188, 14.946], [5.099, 5.758, 14.276], [0.467, 2.08, 19.249], [1.854, 9.27, 17.328], [2.916, 7.664, 13.936], [8.675, 0.733, 17.587], [3.922, 6.423, 13.018], [6.829, 0.487, 15.764], [7.489, 2.49, 13.168], [2.295, 4.744, 15.436], [8.494, 3.955, 17.702], [6.036, 6.935, 15.469], [0.233, 6.259, 15.41], [9.283, 7.258, 16.028], [10.015, 5.874, 13.732], [1.091, 9.456, 15.029], [2.218, 3.332, 12.169]]}, "notes_on_the_results": {"known_limit": "Where our DFT code holds a lanthanide's 4f shell in the core, it uses pslibrary's PAW files with an added f projector. That projector was set by agreement with VASP, so a repeat in VASP isn't wholly independent. "}, "run_times": ["melt and quench of 2 cells with the learned potential PET-MAD, 64 runs (164 atoms): 2,189 to 5,315 s each on 4 vCPUs (AMD EPYC, Intel Xeon).", "r²SCAN relaxation in our DFT code, 127 runs (164 atoms): 112 to 1,288 s each on 16 vCPUs (AMD EPYC, Intel Xeon).", "HSE06 single point in our DFT code, 4 runs (164 atoms): 423 to 804 s each on 16 vCPUs (AMD EPYC, Intel Xeon).", "r²SCAN relaxation in our DFT code (164 atoms): 599 s on 16 vCPUs (AMD EPYC)."]}